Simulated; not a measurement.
{"formula": "Sc4As3", "space_group": "I-43d", "property": "magnetic ordering temperature, exchange couplings and magnons", "method": {"name": "r²SCAN linear response, with a classical Monte Carlo", "program": "The DFT code and UppASD 6.0.2"}, "notes": ["The spins are turned slightly, with all the electrons free to relax, and the energy is mapped on E = −Σ J e·e over pairs of unit vectors, so a positive J favours parallel spins.", "The Curie–Weiss temperature is much rougher than an ordering temperature, and can have the wrong sign where couplings compete.", "A coupling's neighbours are the number of such pairs that an atom of its first site has, on average."], "caution": "Some of these results are doubtful; see the notes after them.", "structure": {"cell": {"a": 8.181}, "sites": [["Sc", "16c", 0.0698, 0.0698, 0.0698], ["As", "12a", 0.375, 0, 0.25]], "relaxed_in": "r²SCAN", "starting_structure": "a calculated one, made by putting other elements into a structure from the Materials Project or the Crystallography Open Database and relaxing it with the learned potential PET-OMat"}, "values": {"curie_temperature_K": null, "mean_field_temperature_K": 536, "curie_weiss_temperature_K": 535, "model_keeps_the_order": true, "magnon_bandwidth_meV": 750, "mean_spins_with_what_they_induce_μB": {"Sc": 0.64}, "chief_couplings": [{"pair": "Sc–Sc", "distance_Å": 3.16, "neighbours": 3, "J_meV": 31.9}, {"pair": "Sc–Sc", "distance_Å": 3.54, "neighbours": 2, "J_meV": 6.7}, {"pair": "Sc–Sc", "distance_Å": 3.89, "neighbours": 6, "J_meV": 9.0}, {"pair": "Sc–Sc", "distance_Å": 5.36, "neighbours": 3, "J_meV": 2.1}, {"pair": "Sc–Sc", "distance_Å": 6.74, "neighbours": 6, "J_meV": -1.4}, {"pair": "Sc–Sc", "distance_Å": 7.08, "neighbours": 6, "J_meV": -1.5}, {"pair": "Sc–Sc", "distance_Å": 7.08, "neighbours": 2, "J_meV": 0.4}]}, "ground_state": {"method": "r²SCAN", "program": "dft", "energy_above_hull_meV_per_atom": 46, "magnetic_order": "ferromagnetic"}, "notes_on_the_results": {"notes": ["In this calculation it is a metal. The moment on As (0.11 μB) counts as induced, and not as a spin. Induced moments are by Hirshfeld's partitioning.", "All of one atom's couplings add up to: Sc +138 meV. The model fades them out between 12 and 24 Å, and each sum is of the faded ones, though the chief couplings are given whole.", "This order isn't quite stable in the model, but cooling it in UppASD finds nothing that is lower by a thousandth of its energy.", "In a classical Monte Carlo (UppASD) it orders at 269 K, against 536 K in mean field. In two directions or three the order has next to no stiffness against a slow twist, since its couplings are weak there, or cancel. The Monte Carlo's figure then rests on what little holds the order together, and on the shape of the sample that was simulated, so it isn't given as a value. Whether and where the real crystal orders would also depend on quantum fluctuations and on the anisotropy, which is left out.", "The magnons are from linear spin-wave theory without anisotropy, and the long waves depend too much on distant couplings to be settled. The higher magnons would be broadened by the electrons' spin flips. The model holds these small moments at a fixed size, so its magnons may be far off.", "The response is on a k-mesh of 343 points, with a smearing of 0.1 eV.", "A metal's distant couplings converge slowly. In our test on 142 metals of up to 16 atoms, by the force theorem, a k-mesh 1.5 times as fine, with the couplings faded out by 36 Å, changed the mean-field temperature by a median 1%. It changed those stiffnesses and magnon speeds that we would give as values by a median 3%, and one in ten by over 14%, and it reversed the order's stability against small turns in 9 of the metals.", "The remaining notes are on the crystal's structure and ground state.", "DFT often gives a metal weak moments that the real one lacks, so this one's may not be real."]}, "run_times": {"this_property": ["r²SCAN single point (14 atoms, 4×4×4 k-mesh, spin-polarised, light settings): 20 s on 4 vCPUs (AMD EPYC).", "r²SCAN single point with exchange couplings (14 atoms, 7×7×7 k-mesh, spin-polarised): 5.7 min on 16 vCPUs (Intel Xeon).", "UppASD, classical Heisenberg Monte Carlo temperature scan with the model's ground state and spin waves (8 spins and 6,648 couplings per cell, supercells of some thousands of spins): 6.7 min on 4 vCPUs (AMD EPYC).", "Together these used 2.0 vCPU-hours."]}}